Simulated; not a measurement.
{"formula": "CoNi14As", "space_group": "Amm2", "property": "Bader charges", "method": {"name": "r²SCAN, with Bader's analysis of the density", "program": "our DFT code", "known_error": "In our tests on over 100 crystals, our DFT code's and VASP's mean charges of an element differed by 0.01 e in the median, and by about 0.3 e at most, in perchlorates, where our DFT code's match a calculation with all the electrons."}, "notes": ["A Bader charge is not an oxidation state: in a salt it's usually smaller, and in an alloy it also counts how the atoms share the space.", "Our own script averages the atoms' charges, and gives any maximum of the density on a bond between two like atoms of a non-metal or metalloid to those atoms.", "Electrons between the atoms, as in an electride, count as an atom's unless the density has a maximum there.", "The remaining notes are on the crystal's structure and ground state.", "r²SCAN puts the magnetic metals Cr, Fe and Co too low in energy beside many of their compounds, so one that has been made can seem unstable, most of all where that element is among its competing phases.", "r²SCAN can give a metal moments that are too large, or that the real one lacks, and can choose the wrong order."], "values": {"mean_charges_e": {"Co": 0.2, "Ni": 0.0, "As": -0.2}, "mean_basin_volumes_Å3": {"Co": 10.2, "Ni": 10.6, "As": 13.6}}, "structure": {"cell": {"a": 8.099, "b": 4.941, "c": 8.578}, "sites": [["Co", "2a", 0, 0, 0], ["Ni", "2b", 0.5, 0, 0.1689], ["Ni", "2b", 0.5, 0, 0.6694], ["Ni", "4c", 0.2524, 0, 0.336], ["Ni", "4c", 0.2521, 0, 0.837], ["Ni", "4d", 0, 0.2489, 0.7521], ["Ni", "4e", 0.5, 0.2494, 0.4192], ["Ni", "8f", 0.2513, 0.2484, 0.0863], ["As", "2a", 0, 0, 0.5016]], "relaxed_in": "r²SCAN", "starting_structure": "a calculated one from the Alexandria database"}, "ground_state": {"method": "r²SCAN", "program": "our DFT code", "energy_above_hull_meV_per_atom": 53, "magnetic_order": "ferromagnetic"}, "run_times": {"this_property": ["Our DFT code, r²SCAN single point with Bader charges (16 atoms, 1,296 k-points, spin-polarised): 5.0 min on 16 vCPUs (AMD EPYC)."]}}